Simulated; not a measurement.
{"formula": "KNa3FeH6", "space_group": "R-3m", "property": "refractive index and optical absorption", "method": {"name": "r²SCAN by independent particles, moved to HSE06's gap, without excitons, local fields, phonons or spin–orbit coupling", "program": "dft"}, "notes": ["The onsets share the error of HSE06's gap. In our tests on eight compounds of Cr, Fe, Co or Ni without moments, HSE06's gap was always wider than the measured one, by 0.5 to 2.3 eV, about as much as it lay above plain r²SCAN's.", "The remaining notes are on the crystal's structure and ground state.", "The gap in r²SCAN is typically 20 to 30% too narrow, by our tests.", "r²SCAN puts the magnetic metals Cr, Fe and Co too low in energy beside many of their compounds, so this crystal's energy above the hull may be too high."], "caution": "Some of these results are doubtful; see the notes after them.", "structure": {"cell": {"a": 8.938, "c": 6.77}, "sites": [["K", "3a", 0, 0, 0], ["Na", "9e", 0.5, 0, 0], ["Fe", "3b", 0, 0, 0.5], ["H", "18h", 0.0875, 0.9125, 0.6401]], "relaxed_in": "r²SCAN", "starting_structure": "a calculated one, made by putting other elements into a structure from the Materials Project or the Crystallography Open Database and relaxing it with the learned potential PET-OMat"}, "values": {"refractive_index_at_long_wavelengths": 1.68, "electronic_permittivity": 2.82, "refractive_index_at_589_nm": 1.73, "refractive_index_at_589_nm_by_polarisation": {"across c": 1.73, "along c": 1.72}, "birefringence_at_long_wavelengths": 0.007, "birefringence_at_589_nm": 0.014, "abbe_number": 17, "onset_of_direct_absorption_at_1_per_μm_eV": 3.17, "onset_above_band_gap_eV": 0.47, "onset_of_direct_absorption_at_10_per_μm_eV": 5.3, "direct_absorption_at_589_nm_per_μm": 0, "efficiency_of_an_ideal_solar_cell_0.5_μm_thick_by_direct_absorption_percent": 2.9}, "ground_state": {"method": "r²SCAN", "program": "dft", "energy_above_hull_meV_per_atom": 38, "magnetic_order": "none"}, "notes_on_the_results": {"notes": ["The shift to HSE06's gap, of 1.42 eV, is probably set by d or f levels. It would then be false for the other transitions, and this spectrum far from the real one.", "Every transition is moved up by 1.42 eV, which makes the least direct gap 2.80 eV, as in HSE06. The band gap in HSE06 is 2.70 eV, and without phonons nothing is absorbed between the two.", "The transition across r²SCAN's least direct gap, at Γ, is forbidden or nearly so: its Kane energy 2|p|²/m is under 0.01 eV. The first transition at that point whose mean Kane energy is 1 eV or more lies 2.64 eV higher.", "Direct absorption that is under 1 per μm, but can still matter in a thick piece, begins at the least direct gap of 2.80 eV.", "The polarisations' onsets lie close together: their spread, from where one reaches 1 per μm to where all do, is 0.03 eV.", "Up to 10 eV, the mean ε₂, smoothed by 0.1 eV, has peaks of 0.51 at 3.5 eV and 6.8 at 6.6 eV.", "Sunlight (AM1.5G) offers 4.0 mA/cm² above the band gap of 2.70 eV, of which a film 500 nm thick on a mirror, with no reflection at its front, absorbs 1.3 by direct transitions. With only the radiative loss of a perfect absorber with that gap, a film's efficiency would be 2.9%. That is as uncertain as the absorption near the edge.", "The shift exceeds the gap that it corrects, so the strength of the absorption near the edge is uncertain.", "If this gap lies between the filled and the empty d levels of Fe, HSE06 may overstate it, since in pyrite it sets such levels over 1 eV farther apart than GW does (Zhang and Jiang, 2021, Front. Chem. 9, 747972). The onsets would then be too high, and the index too low."], "on_the_method": {"known_error": "In our test on pyrite, in which so large a shift was set by d levels, this method put the edge of absorption over 1 eV too high."}}, "run_times": {"this_property": ["HSE06 single point with band energies (11 atoms, 100 k-points, bands at 5 k-points): 28 s on 16 vCPUs (Intel Xeon).", "r²SCAN single point with independent-particle optics (11 atoms, 100 k-points, 68 bands, k·p interpolation between the k-points): 39 s on 4 vCPUs (Intel Xeon).", "r²SCAN single point with independent-particle optics (11 atoms, 100 k-points, 1 k-point for the optics, 20 empty bands): 11 s on 4 vCPUs (Intel Xeon).", "Together these used 11 vCPU-minutes."]}}